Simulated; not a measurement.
{"formula": "MgPt12B4", "space_group": "Im-3", "property": "Bader charges", "method": {"name": "r²SCAN, with Bader's analysis of the density", "program": "our DFT code", "known_error": "In our tests on over 100 crystals, our DFT code's and VASP's mean charges of an element differed by 0.01 e in the median, and by about 0.3 e at most, in perchlorates, where our DFT code's match a calculation with all the electrons."}, "notes": ["A Bader charge is not an oxidation state: in a salt it's usually smaller, and in an alloy it also counts how the atoms share the space.", "Our own script averages the atoms' charges, and gives any maximum of the density on a bond between two like atoms of a non-metal or metalloid to those atoms.", "Electrons between the atoms, as in an electride, count as an atom's unless the density has a maximum there.", "The values leave out spin–orbit coupling."], "values": {"mean_charges_e": {"Mg": 1.67, "Pt": -0.3, "B": 0.48}, "mean_basin_volumes_Å3": {"Mg": 5.2, "Pt": 17.8, "B": 5.1}}, "structure": {"cell": {"a": 7.823}, "sites": [["Mg", "2a", 0, 0, 0], ["Pt", "24g", 0, 0.1745, 0.3194], ["B", "8c", 0.25, 0.25, 0.25]], "relaxed_in": "r²SCAN", "starting_structure": "a calculated one from the Alexandria database"}, "ground_state": {"method": "r²SCAN", "program": "our DFT code", "energy_above_hull_meV_per_atom": 83, "magnetic_order": "none"}, "notes_on_the_results": {"notes": ["The remaining notes are on the crystal's structure and ground state.", "Spin–orbit coupling takes the ground state's density of states at the Fermi level from 0.42 to 0.54 per eV per atom."]}, "run_times": {"this_property": ["Our DFT code, r²SCAN single point with Bader charges (17 atoms, 8×8×8 k-mesh): 76 s on 4 vCPUs (Intel Xeon)."]}}